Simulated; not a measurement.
{"formula": "Cs2TeBr6", "space_group": "Fm-3m", "property": "Seebeck coefficient against doping and temperature", "of": {"carriers": "holes"}, "method": {"name": "Boltzmann equation at a constant relaxation time, on r²SCAN's bands with spin–orbit coupling and without rVV10", "program": "The DFT code and BoltzTraP2 26.3.1", "known_error": "In our only tests with gaps over 1 eV in r²SCAN, on three oxides and TiCoSb, whose gaps reach 2.2 eV, it fell short of all 14 measured coefficients, typically by a third."}, "notes": ["BoltzTraP2 interpolated the bands from 87 k-points that symmetry leaves distinct, and misses further points near the edges by about 1 meV.", "Each mass is that of one parabolic band with as many holes and the same conductivity or Seebeck coefficient.", "While one sign of carrier conducts, the coefficient depends on how the relaxation time changes with energy, and not on its length. The second set of values has scattering in proportion to the density of states, which in doped crystals missed measurements by more, nearly always falling short, and sometimes had the wrong sign.", "The highest power factor is sought among the dopings of 10¹⁷ to 10²¹ per cm³ that give the coefficient the carriers' own sign, and leave the Fermi level within 0.5 eV of the gap.", "Doping only moves the Fermi level in the static crystal's bands, which is crude at 10²¹ per cm³. Phonon drag and polarons are left out, and whether the crystal can be so doped or so heated isn't calculated.", "The remaining notes are on the crystal's structure and ground state.", "The gap of a halide in r²SCAN+rVV10 is typically 25 to 35% too narrow, by our tests."], "values": {"net_doping_per_cm3": [1e+18, 1e+19, 1e+20, 1e+21], "seebeck_coefficient_microvolt_per_K": {"300 K": [703, 504, 305, 100], "600 K": [739, 541, 342, 135], "900 K": [755, 557, 357, 151]}, "seebeck_coefficient_with_scattering_by_density_of_states_microvolt_per_K": {"300 K": [716, 518, 319, 116], "600 K": [760, 561, 362, 158], "900 K": [781, 582, 383, 179]}, "conductivity_over_relaxation_time_1e18_per_ohm_m_s": {"300 K": [0.015, 0.15, 1.5, 14], "600 K": [0.014, 0.14, 1.3, 13], "900 K": [0.012, 0.12, 1.2, 11]}, "fermi_level_below_the_valence_band_top_eV": {"300 K": [-0.16, -0.1, -0.04, 0.05], "600 K": [-0.36, -0.24, -0.12, 0.03], "900 K": [-0.56, -0.38, -0.2, 0.01]}, "conductivity_mass_in_electron_masses": {"300 K": [1.9, 1.9, 1.9, 2.0], "600 K": [2.1, 2.1, 2.1, 2.2], "900 K": [2.3, 2.3, 2.3, 2.5]}, "seebeck_mass_in_electron_masses": {"300 K": [5.1, 5.0, 4.9, 3.6], "600 K": [3.4, 3.4, 3.3, 2.6], "900 K": [2.5, 2.5, 2.5, 2.0]}, "highest_power_factor_over_relaxation_time_1e10_W_per_m_K2_s": {"300 K": 20, "600 K": 26, "900 K": 28}, "doping_at_that_power_factor_per_cm3": {"300 K": 4e+20, "600 K": 6e+20, "900 K": 6e+20}, "seebeck_coefficient_at_that_power_factor_microvolt_per_K": {"300 K": 183, "600 K": 189, "900 K": 194}, "gap_of_these_bands_eV": 2.03}, "structure": {"cell": {"a": 10.866}, "sites": [["Cs", "8c", 0.25, 0.25, 0.25], ["Te", "4a", 0, 0, 0], ["Br", "24e", 0.2499, 0, 0]], "relaxed_in": "r²SCAN+rVV10", "starting_structure": "a measured one from the Crystallography Open Database"}, "ground_state": {"method": "r²SCAN+rVV10", "program": "dft", "energy_above_hull_meV_per_atom": 0, "magnetic_order": "none"}, "notes_on_the_results": {"notes": ["The bands have a gap of 2.03 eV, against a gap of 2.12 eV without spin–orbit coupling.", "Within 0.3 eV of their top, the valence bands have maxima at W (one valley). Valleys with a barrier of under 15 meV between them count as one."]}, "run_times": {"this_property": ["r²SCAN single point, 2 runs (9 atoms): 5 s (3×3×3 k-mesh) and 6 s (5×5×5 k-mesh) on 4 vCPUs (AMD EPYC).", "r²SCAN single point with band energies, 2 runs (9 atoms, 3×3×3 k-mesh): 6 s (bands at 13 k-points) and 8 s (bands at 22 k-points) on 4 vCPUs (AMD EPYC).", "r²SCAN+SOC single point with band energies, 3 runs (9 atoms, 3×3×3 k-mesh): from 6 s (bands at 10 k-points) to 13 s (bands at 71 k-points) on 16 vCPUs (AMD EPYC), summing to 29 s.", "BoltzTraP2, band interpolation and Boltzmann transport (9 atoms, 10 bands, 87 irreducible k-points): 4 s on 4 vCPUs (AMD EPYC).", "BoltzTraP2, band interpolation and search for valleys (9 atoms, 10 bands, 87 irreducible k-points): 2 s on 4 vCPUs (AMD EPYC).", "Together these used 9.8 vCPU-minutes."]}}